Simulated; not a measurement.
{"formula": "Bi3B5O12", "space_group": "Pnma", "property": "one free layer's structure and bands, and the energy to peel it off the crystal", "method": {"name": "r²SCAN+rVV10, with HSE06 for the gap that is marked so", "program": "dft", "known_error": "In our tests its exfoliation energies lay within the wide scatter of measurements for three crystals and 35% under the one measurement for a fourth, the gaps of 11 monolayers were on average a fifth narrower than tunnelling spectra give on a substrate (which itself narrows them), and the ionisation energies of three dichalcogenides were within 0.15 eV of the usual values on a substrate, so that with the narrow gaps their affinities came out 0.4 to 0.6 eV too large, while wide-gap BN's ionisation energy was 1.5 eV too small. Those tests were all without HSE06."}, "notes": ["X lies along the layer's a, and Y along its b.", "The layer's other figures leave out spin–orbit coupling.", "The layer was relaxed with about 14 Å of vacuum between its images, keeping its symmetry, and wasn't tested for distortions or unstable vibrations. Its cell is converged to about 0.3% by its stress, with any steps made between relaxations in fixed cells.", "The space group and the ground state are the bulk crystal's, as are the sizes of the errors in the later notes, though their warnings about the method hold for the layer too.", "The remaining notes are on the crystal's structure and ground state.", "Without spin–orbit coupling, a wide gap in r²SCAN+rVV10 of an oxide of Bi is typically within about 10% of the measured edge of absorption.", "With spin–orbit coupling a gap in r²SCAN+rVV10 is usually too narrow, so it needn't be nearer the real one than the gap without."], "caution": "Some of these results are doubtful; see the notes after them.", "values": {"exfoliation_energy_meV_per_Å2": 70.1, "exfoliation_energy_meV_per_atom": 88, "exfoliation_energy_without_relaxing_the_layer_meV_per_Å2": 89.4, "layer_band_gap_eV": 4.15, "layer_gap_is_direct": null, "layer_least_direct_gap_eV": 4.23, "layer_least_direct_gap_at": "a point 0.5 of the way from Γ to X", "layer_band_gap_hse06_eV": 5.02, "layer_band_gap_with_spin_orbit_eV": 3.74, "layer_ionisation_energy_eV": 8.26, "layer_electron_affinity_eV": 4.12, "layer_magnetic_order": "none", "layer_thickness_between_outermost_nuclei_Å": 9.93, "layer_strain_when_freed_percent": {"least": -1.2, "greatest": 0.9}, "layer_spacing_in_the_crystal_Å": 9.22, "shortest_contact_between_layers_Å": 2.75}, "structure": {"free_layer": {"layer_group_in_its_standard_setting": "p2_1/m11", "cell": {"a": 6.446, "b": 7.785, "gamma": 90.0}, "columns": ["element", "x", "y", "height_Å"], "atoms": [["Bi", 0.4605, 0.75, -3.57], ["Bi", 0.026, 0.5178, -1.772], ["Bi", 0.026, 0.9822, -1.772], ["Bi", 0.974, 0.0178, 1.772], ["Bi", 0.974, 0.4822, 1.772], ["Bi", 0.5395, 0.25, 3.57], ["B", 0.3756, 0.0961, -4.296], ["B", 0.3756, 0.4039, -4.296], ["B", 0.427, 0.25, -2.077], ["B", 0.6732, 0.75, -0.35], ["B", 0.6995, 0.25, -0.239], ["B", 0.3005, 0.75, 0.239], ["B", 0.3268, 0.25, 0.35], ["B", 0.573, 0.75, 2.077], ["B", 0.6244, 0.5961, 4.296], ["B", 0.6244, 0.9039, 4.296], ["O", 0.3737, 0.25, -4.963], ["O", 0.375, 0.5558, -4.926], ["O", 0.375, 0.9442, -4.926], ["O", 0.3775, 0.0952, -2.889], ["O", 0.3775, 0.4048, -2.889], ["O", 0.1608, 0.75, -2.736], ["O", 0.635, 0.25, -1.614], ["O", 0.8211, 0.75, -1.353], ["O", 0.2672, 0.25, -0.979], ["O", 0.4726, 0.75, -0.719], ["O", 0.8257, 0.0916, -0.004], ["O", 0.8257, 0.4084, -0.004], ["O", 0.1743, 0.5916, 0.004], ["O", 0.1743, 0.9084, 0.004], ["O", 0.5274, 0.25, 0.719], ["O", 0.7328, 0.75, 0.979], ["O", 0.1789, 0.25, 1.353], ["O", 0.365, 0.75, 1.614], ["O", 0.8392, 0.25, 2.736], ["O", 0.6225, 0.5952, 2.889], ["O", 0.6225, 0.9048, 2.889], ["O", 0.625, 0.0558, 4.926], ["O", 0.625, 0.4442, 4.926], ["O", 0.6263, 0.75, 4.963]], "relaxed_in": "r²SCAN+rVV10"}, "bulk_crystal": {"cell": {"a": 6.524, "b": 7.714, "c": 18.446}, "sites": [["Bi", "4c", 0.0374, 0.25, 0.1857], ["Bi", "8d", 0.0136, 0.5149, 0.5968], ["B", "4c", 0.2043, 0.25, 0.9888], ["B", "4c", 0.3315, 0.25, 0.4812], ["B", "4c", 0.4352, 0.25, 0.6109], ["B", "8d", 0.1285, 0.5954, 0.2313], ["O", "4c", 0.0291, 0.25, 0.0405], ["O", "4c", 0.1378, 0.25, 0.9141], ["O", "4c", 0.1849, 0.25, 0.4265], ["O", "4c", 0.276, 0.25, 0.5532], ["O", "4c", 0.3399, 0.25, 0.1476], ["O", "4c", 0.3789, 0.25, 0.7692], ["O", "8d", 0.1126, 0.5932, 0.1569], ["O", "8d", 0.1488, 0.057, 0.2666], ["O", "8d", 0.1739, 0.5914, 0.5011]], "relaxed_in": "r²SCAN+rVV10", "starting_structure": "a calculated one from the Materials Project"}}, "ground_state": {"method": "r²SCAN+rVV10", "program": "dft", "energy_above_hull_meV_per_atom": 16, "magnetic_order": "none"}, "notes_on_the_results": {"notes": ["The layer's gap comes out indirect, with its valence top at a point 0.2 of the way from Γ to X and its conduction bottom at a point 0.7 of the way from Γ to X, but by under 0.1 eV, too little for the method to settle.", "In HSE06, by the DFT code, at the same positions and without spin–orbit coupling, the layer's gap is 5.02 eV, direct or nearly so. The crystal's gap in HSE06 is 4.70 eV.", "In the DFT code's r²SCAN+rVV10, the layer's gap is 3.74 eV with spin–orbit coupling and 4.14 eV without. The edges weren't searched for, so the gap with it may be narrower.", "The shortest contact between the crystal's layers is Bi–O, which may be partly a chemical bond, unlike those in the van der Waals crystals of our tests.", "The longer bonds between the layers would make the crystal count as three-dimensional if all were about 0.1 Å shorter, so calling it layered says little about how firmly the layers hold.", "The remaining notes are on the crystal's structure and ground state.", "The ground state's band edges weren't searched for again with spin–orbit coupling, so its gap with that may be too wide."]}, "run_times": {"this_property": ["r²SCAN+rVV10 single point, 12 runs: from 9 s (40 atoms, 9 k-points, cell with vacuum) to 35 s (80 atoms, 24 k-points) on 16 vCPUs (AMD EPYC), summing to 5.2 min.", "r²SCAN+rVV10 relaxation in a fixed cell, 4 runs (40 atoms, 12 k-points, cell with vacuum): from 25 s (10 steps) to 32 s (8 steps) on 16 vCPUs (AMD EPYC), summing to 1.8 min.", "r²SCAN+rVV10 single point with band energies, 6 runs (40 atoms, 12 k-points, cell with vacuum): from 23 s (bands at 20 k-points) to 48 s (bands at 41 k-points) on 16 vCPUs (AMD EPYC), summing to 3.8 min.", "HSE06 single point with band energies, 2 runs (9 k-points): 57 s (40 atoms, bands at 3 k-points, cell with vacuum) and 57 s (80 atoms, bands at 5 k-points) on 32 vCPUs (AMD EPYC).", "r²SCAN+rVV10+SOC single point with band energies (40 atoms, 9 k-points, bands at 17 k-points, cell with vacuum): 55 s on 16 vCPUs (AMD EPYC).", "Together these used 4.1 vCPU-hours."]}}